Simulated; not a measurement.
{"formula": "KTlGa2Br8", "space_group": "R-3", "property": "relaxed structure and formation energy", "method": {"name": "r²SCAN+rVV10", "program": "our DFT code"}, "notes": ["A learned potential took the relaxation's first steps, and DFT finished it. No distortion of lower symmetry was looked for, except any that an order of spins or orbitals brings, so the crystal may be unstable against one.", "The values with spin–orbit coupling rest on a further run, with no atom moved. All the others leave it out. In our tests on six compounds, our DFT code and VASP differed by 0.01 eV per atom on average in the coupling's effect on the formation energy.", "The hull is built from a list of measured and predicted phases of these elements, in the same method. Most of those were relaxed by a learned potential and then loosely by DFT, which in a few left the potential's cell as it was.", "Without spin–orbit coupling, which lowers free atoms of Tl, Pb, Bi and Po, the cohesive energy is too high.", "A label such as Br1 counts that element's sites, in the structure's order.", "The formation energy is relative to bcc K, hcp Tl, α-Ga and solid Br₂.", "Our list of phases has no other structure of this formula, so none was compared.", "Without spin–orbit coupling, the gap in r²SCAN+rVV10 of a halide of Tl or Pb is typically about 10% too narrow.", "With spin–orbit coupling a gap in r²SCAN+rVV10 is usually too narrow, so it needn't be nearer the real one than the gap without."], "values": {"formation_energy_eV_per_atom": -1.156, "energy_above_hull_meV_per_atom": 17, "cohesive_energy_eV_per_atom": 2.92, "band_gap_eV": 4.16, "gap_is_direct": true, "least_direct_gap_eV": 4.16, "density_g_per_cm3": 4.26, "volume_Å3_per_atom": 33.24, "magnetic_order": "none", "formation_energy_with_spin_orbit_eV_per_atom": -1.137, "band_gap_with_spin_orbit_eV": 4.02, "least_direct_gap_with_spin_orbit_eV": 4.03, "dimensions_of_bonding": 3, "is_polar": false, "nearest_neighbours_Å": {"Ga–Br": 2.32, "K–Br": 3.3, "Tl–Br": 3.57}, "neighbours": {"K": "6 Br at 3.30 Å [KBr₆ octahedron]", "Tl": "12 Br (6 at 3.57 and 6 at 4.03 Å)", "Ga": "4 Br (1 at 2.32 and 3 at 2.34 Å) [GaBr₄ tetrahedron]", "Br1": "1 Ga at 2.32 Å and 3 Tl at 4.03 Å", "Br2": "1 Ga at 2.34 Å, 1 K at 3.30 Å and 1 Tl at 3.57 Å"}, "lowest_mixture_of_other_formulas": [{"formula": "KGaBr4", "space_group": "R3c", "share_of_atoms": 0.5, "formation_energy_eV_per_atom": -1.351, "structure_is_from": "the Materials Project"}, {"formula": "TlGaBr4", "space_group": "P2_1/c", "share_of_atoms": 0.5, "formation_energy_eV_per_atom": -0.996, "structure_is_from": "the Materials Project"}], "energy_above_that_mixture_meV_per_atom": 17}, "structure": {"cell": {"a": 6.963, "c": 28.502}, "sites": [["K", "3a", 0, 0, 0], ["Tl", "3b", 0, 0, 0.5], ["Ga", "6c", 0, 0, 0.2409], ["Br", "6c", 0, 0, 0.1595], ["Br", "18f", 0.0106, 0.3977, 0.065]], "relaxed_in": "r²SCAN+rVV10", "before_relaxation": {"source": "a calculated one from the Alexandria database", "space_group": "R-3", "cell": {"a": 7.186, "c": 29.957}, "sites": [["K", "3a", 0, 0, 0], ["Tl", "3b", 0, 0, 0.5], ["Ga", "6c", 0, 0, 0.2413], ["Br", "6c", 0, 0, 0.1628], ["Br", "18f", 0.0052, 0.3964, 0.0662]]}}, "notes_on_the_results": {"notes": ["Through its 12 Br, Tl shares edges with 6 Tl and 6 Ga. Through its 4 Br, Ga shares edges with 3 Tl. That count leaves out K.", "No moments survive from a start with parallel spins.", "The band gap is direct, at Γ."], "on_the_method": {"known_error": "On compounds with a large volume per atom in our tests, it missed measured formation enthalpies by 0.06 eV per atom and volumes by 1.7% on average. Its competing phases and elements may have used any of our builds. Put on one zero, their energies agreed within 0.13 meV per atom in nine of ten, but about one magnetic run in fifty ended in another state."}}, "run_times": {"relaxation_and_ground_state": ["The learned potential PET-MAD, first guess at the structure, which DFT may not use (12 atoms): 12 s on 4 vCPUs (Intel Xeon).", "Our DFT code, r²SCAN+rVV10 single point, 2 runs (12 atoms, 25 k-points): 12 s and 17 s (spin-polarised) on 4 vCPUs (Intel Xeon).", "Our DFT code, r²SCAN+rVV10 relaxation, 2 runs (12 atoms): 5 s (25 k-points, 7 steps) and 9 s (108 k-points, 2 steps) on 16 vCPUs.", "Our DFT code, r²SCAN+rVV10 single point with band energies (12 atoms, 25 k-points, bands at 50 k-points): 4 s on 16 vCPUs (AMD EPYC).", "Our DFT code, r²SCAN+rVV10 single point with band energies (12 atoms, 25 k-points, bands at 3 k-points): 12 s on 4 vCPUs (Intel Xeon).", "Our DFT code, r²SCAN+rVV10+SOC single point with band energies, 2 runs (12 atoms, 25 k-points): 11 s (bands at 8 k-points) and 15 s (with a search for the band edges over many further k-points) on 16 vCPUs (Intel Xeon).", "Together these used 15 vCPU-minutes."]}}